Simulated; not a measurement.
{"formula": "InSnO2F", "space_group": "P4mm", "property": "dielectric response", "method": {"name": "r²SCAN perturbation theory for the field, and r²SCAN+rVV10 finite displacements for the vibrations, at 0 K", "program": "dft", "known_error": "In our tests against measurements, in r²SCAN, electronic permittivities of main-group and closed-shell compounds were typically 4% too high (65 crystals), and static ones from 20 to 40 were 16% off (20, mostly measured at room temperature)."}, "notes": ["The indices and the reflectance, at normal incidence, hold well below the gap and above the vibrations, and the polarisability is by Clausius and Mossotti's relation. A single permittivity is a mean over directions, and the single index and the reflectance follow from the mean electronic permittivity. The principal indices are listed lowest first, and the birefringence is their spread.", "Tensors have x along a and y in the plane of a and b, and a Born tensor is that of the atom at its site's listed position, with a row for each direction of the field.", "The listed frequencies are harmonic, at Γ and transverse, with each degenerate set given once. Stability away from Γ wasn't calculated.", "The static permittivity is for a cell that keeps its shape, so it leaves out any part from a piezoelectric strain.", "The values leave out spin–orbit coupling.", "The remaining notes are on the crystal's structure and ground state.", "The gap of an oxide of Zn, Cd, In or tetravalent Sn in r²SCAN+rVV10 is often half the real one."], "structure": {"cell": {"a": 3.966, "c": 4.829}, "sites": [["In", "1a", 0, 0, 0], ["Sn", "1b", 0.5, 0.5, 0.3931], ["O", "2c", 0.5, 0, 0.1491], ["F", "1a", 0, 0, 0.5771]], "relaxed_in": "r²SCAN+rVV10", "starting_structure": "a calculated one from the Open Quantum Materials Database"}, "values": {"static_permittivity": 30.6, "electronic_permittivity": 4.49, "ionic_permittivity": 26.1, "refractive_index": 2.12, "principal_refractive_indices": [2.064, 2.146, 2.146], "birefringence": 0.082, "reflectance_below_the_gap": 0.129, "electronic_polarisability_Å3_per_formula_unit": 9.75, "static_permittivity_tensor": [[42.1, 0, 0], [0, 42.1, 0], [0, 0, 7.61]], "electronic_permittivity_tensor": [[4.61, 0, 0], [0, 4.61, 0], [0, 0, 4.26]], "born_charges_e": [{"site": "In", "mean": 3.38, "tensor": [[3.34, 0, 0], [0, 3.34, 0], [0, 0, 3.48]]}, {"site": "Sn", "mean": 3.02, "tensor": [[3.63, 0, 0], [0, 3.63, 0], [0, 0, 1.82]]}, {"site": "O", "mean": -2.39, "tensor": [[-2.33, 0, 0], [0, -3.12, 0], [0, 0, -1.72]]}, {"site": "F", "mean": -1.63, "tensor": [[-1.51, 0, 0], [0, -1.51, 0], [0, 0, -1.86]]}], "infrared_active_frequencies_cm-1": [91, 145, 181, 267, 362, 464, 607], "permittivity_that_each_adds": [19.3, 1.7, 0.0, 3.79, 1.08, 0.03, 0.24], "other_optical_frequencies_cm-1": [304], "highest_polar_longitudinal_frequency_cm-1": 646}, "ground_state": {"method": "r²SCAN+rVV10", "program": "dft", "energy_above_hull_meV_per_atom": 100, "magnetic_order": "none"}, "notes_on_the_results": {"notes": ["Of the 26.1 that the ions add to the mean permittivity, 19.3 comes from the vibration at 91 cm⁻¹ (kinetic energy 50% Sn, 28% F and 12% In) and 3.79 from that at 267 cm⁻¹ (84% O and 10% In). The polar vibrations' mean frequency, weighted by what each adds and taken over inverse squares, is 102 cm⁻¹.", "The lowest optical vibration's kinetic energy is 50% Sn, 28% F and 12% In, and the highest one's 94% O."]}, "run_times": {"this_property": ["r²SCAN+rVV10 finite-difference Γ-point phonons with their ground state (5 atoms, 192 k-points): 28 s on 16 vCPUs (Intel Xeon).", "r²SCAN DFPT permittivity and Born charges with their ground state (5 atoms, 192 k-points, further k-points of its own for the field's response): 58 s on 4 vCPUs (Intel Xeon).", "Together these used 11 vCPU-minutes."]}}